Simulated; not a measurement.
{"formula": "CaCuSbSe3", "space_group": "P2_1/m", "property": "orbital make-up of the electronic states", "method": {"name": "r²SCAN, with Löwdin's projections of the states", "program": "our DFT code", "known_error": "In our tests on 61 crystals, our DFT code and VASP agreed within 0.05 eV on a centre and 1 point on a share nine times in ten, but another choice of orbitals often changes a share by 10 to 60% of itself, and typically moves a centre by 0.1 eV, or by 0.3 for an early metal's d and 0.7 for a metal's p."}, "notes": ["Our DFT code projects the states on free atoms' orbitals, made orthogonal by Löwdin's method, and our own script averages over energy, so counts and shares are approximate.", "A shell's centre is the mean energy of the middle 80% of its filled states, over all its element's atoms, and its marks are the means around their 10% and 90% points. Its count includes its share of the bonds, so a formally empty shell has one too.", "Energies are from the valence-band top, and states are counted down to −12 eV, or −17 for Sb 5s, Sb 5p and Se 4p. A shell may have gaps between its marks, so its centre is a mean and needn't be a level. Weight in a distant band can pull a mark far out, and the centre too.", "The shares of the highest filled and the lowest empty state are means over any states that are degenerate with them. Those within 0.3 eV can differ, since a flatter band nearby can outweigh that state.", "The rest of the states lies in shells that aren't named, such as most elements' outer s, or in no orbital, as between the atoms. Most metals' empty p shells aren't projected on, so their neighbours' counts and shares take in part of that weight.", "The empty d shell of Ca is projected on for the shares, and not for the counts.", "The d shell of Ca is wide enough to take in part of the neighbours' states, so its weight in the filled states can be too high.", "These states are calculated without spin–orbit coupling, which would split Sb 5p and Se 4p.", "The remaining notes are on the crystal's structure and ground state.", "r²SCAN puts Cu's and Ag's filled d levels too high, so such a compound's gap is typically 0.6 to 1.1 eV too narrow, and can close.", "With spin–orbit coupling a gap in r²SCAN is usually too narrow, so it needn't be nearer the real one than the gap without."], "values": {"filled_shells": {"Cu 3d": {"electrons_per_atom": 9.8, "centre_eV": -2.09, "lower_mark_eV": -3.7, "upper_mark_eV": -0.9}, "Sb 5s": {"electrons_per_atom": 2.0, "centre_eV": -8.77, "lower_mark_eV": -13.0, "upper_mark_eV": -1.4}, "Sb 5p": {"electrons_per_atom": 2.4, "centre_eV": null, "lower_mark_eV": null, "upper_mark_eV": -2.8}, "Se 4p": {"electrons_per_atom": 4.9, "centre_eV": -3.26, "lower_mark_eV": -5.5, "upper_mark_eV": -1.0}}, "shares_within_0.3_eV_of_the_valence_band_top_percent": {"Se 4p": 50, "Cu 3d": 43, "Ca 3d": 5, "Sb 5s": 1, "the rest": 2}, "shares_within_0.3_eV_of_the_conduction_band_bottom_percent": {"Sb 5p": 57, "Se 4p": 15, "Ca 3d": 4, "Cu 3d": 1, "the rest": 22}, "shares_of_the_highest_filled_state_percent": {"Se 4p": 53, "Cu 3d": 42, "Ca 3d": 4, "the rest": 1}, "shares_of_the_lowest_empty_state_percent": {"Sb 5p": 61, "Se 4p": 10, "Ca 3d": 2, "the rest": 26}}, "structure": {"cell": {"a": 8.451, "b": 4.002, "c": 8.804, "beta": 101.53}, "sites": [["Ca", "2e", 0.1745, 0.25, 0.2443], ["Cu", "2e", 0.073, 0.25, 0.5743], ["Sb", "2e", 0.6667, 0.25, 0.1598], ["Se", "2e", 0.1022, 0.25, 0.8702], ["Se", "2e", 0.5811, 0.25, 0.8341], ["Se", "2e", 0.7755, 0.25, 0.495]], "relaxed_in": "r²SCAN", "starting_structure": "a calculated one from the Alexandria database"}, "ground_state": {"method": "r²SCAN", "program": "our DFT code", "energy_above_hull_meV_per_atom": 84, "magnetic_order": "none"}, "notes_on_the_results": {"notes": ["Part of Sb 5p lies far down, among the s bands, which pull its lower mark down to −12.0 eV, and can pull its centre too, which comes out at −5.16 eV, so neither is given as a value."]}, "run_times": {"this_property": ["Our DFT code, r²SCAN single point with density of states, 2 runs (12 atoms, 112 k-points, 686-point k-mesh for the density of states): 41 to 45 s each on 16 vCPUs (AMD EPYC).", "Of these, the runs added for the analysis of the shells (methods run: r²SCAN) used 12 vCPU-minutes.", "Of these, the runs added for the analysis of the band edges (methods run: r²SCAN) used 11 vCPU-minutes.", "A calculation may also rest on runs that weren't added for it."]}}